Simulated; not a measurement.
{"formula": "HoMn2Ge2", "space_group": "I4/mmm", "property": "magnetic moments under pressure", "method": {"name": "r²SCAN, from cells of slightly less and more volume with the shape and atoms relaxed, at 0 K", "program": "our DFT code", "known_error": "In our tests of r²SCAN on three strongly magnetic metals, the net moment's fall with pressure was within 12% of the measured one in two of them, but three times too small in YFe₂, and in 29 crystals whose d ln m/d ln V was 1 or more, another meta-GGA found no magnetic order in half, and typically differed by a factor of two in the rest; none of those tests used our PAW files with 4f in the core."}, "notes": ["r²SCAN can give V, Cr or Mn moments that are too large, or that the real metal lacks, and may then make it far too soft. In one test, on ten metals in which a third or more of the atoms were of those elements and had at least 1 μB, three bulk moduli were 24 to 43% below the measured ones, and the rest within 18%.", "The remaining notes are on the crystal's structure and ground state.", "Ho is calculated as trivalent, with its 4f electrons held in the core, so their moment and levels are left out. Its PAW file is pslibrary's, regenerated with an added f projector that was set by agreement with VASP.", "r²SCAN can give a metal moments that are too large, or that the real one lacks, and can choose the wrong order.", "r²SCAN's large moments on Mn made several metals' volumes over 5% too large in our tests."], "caution": "The crystal's structure or ground state is in some doubt; see the notes after the results.", "values": {"log_moment_slope_with_log_volume": 0.72, "hydrostatic_bulk_modulus_GPa": 86.6}, "structure": {"cell": {"a": 4.055, "c": 10.857}, "sites": [["Ho", "2a", 0, 0, 0], ["Mn", "4d", 0, 0.5, 0.25], ["Ge", "4e", 0, 0, 0.3849]], "relaxed_in": "r²SCAN", "starting_structure": "a calculated one from the Materials Project"}, "ground_state": {"method": "r²SCAN", "program": "our DFT code", "energy_above_hull_meV_per_atom": 0, "magnetic_order_without_4f_moments": "antiferromagnetic"}, "notes_on_the_results": {"notes": ["With 2% less and more volume (steps of 0.02 in ln V), and the shape and atoms relaxed, in the same magnetic order, the pressure changes by +1.80 and −1.66 GPa, which is a bulk modulus of 86.6 GPa. Each 1% of volume changes a by 0.34% and c by 0.32%.", "The integral of the spin density's size, which is 1.60 μB per atom, changes by −1.48% when squeezed and by +1.41% when stretched, so d ln m/d ln V is 0.72.", "The remaining notes are on the crystal's structure and ground state.", "In its magnetic order, a distortion shifts atoms by up to 0.03 Å, which is averaged out in the structure that is given."]}, "run_times": {"this_property": ["Our DFT code, r²SCAN relaxation in a fixed cell, 5 runs (20 atoms, 288 k-points, spin-polarised): from 45 s (1 step) to 1.8 min (4 steps) on 16 vCPUs (AMD EPYC), summing to 6.0 min."]}}